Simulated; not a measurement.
{"formula": "CaNiRu", "space_group": "Imma", "property": "band gap", "method": {"name": "HSE06, without phonons or spin–orbit coupling", "program": "dft", "known_error": "In our tests HSE06 closed several narrow gaps, of up to 0.3 eV, and an optical one of 0.75 eV. A zero can also be false where the real crystal has a lower symmetry."}, "caution": "The crystal's structure or ground state is in some doubt; see the notes after the results.", "values": {"band_gap_eV": 0.0}, "structure": {"cell": {"a": 4.941, "b": 5.317, "c": 7.553}, "sites": [["Ca", "4e", 0, 0.25, 0.6213], ["Ni", "4a", 0, 0, 0], ["Ru", "4c", 0.25, 0.25, 0.25]], "relaxed_in": "r²SCAN", "starting_structure": "a calculated one from the Alexandria database"}, "ground_state": {"method": "r²SCAN", "program": "dft", "energy_above_hull_meV_per_atom": 36, "band_gap_eV": 0.0, "magnetic_order": "ferromagnetic", "kind_of_order_is_decided_in_this_method": false}, "notes_on_the_results": {"notes": ["Neither spin has a gap at the Fermi level in HSE06.", "The remaining notes are on the crystal's structure and ground state.", "The magnetic order is undecided, since the lowest states are too close to rank with confidence. DFT often gives a metal weak moments that the real one lacks, so this one's may not be real."]}, "run_times": {"this_property": ["HSE06 single point with band energies (6 atoms, 180 k-points, bands at 10 k-points, spin-polarised): 51 s on 16 vCPUs (AMD EPYC).", "HSE06 single point (6 atoms, 180 k-points, spin-polarised): 26 s on 16 vCPUs (AMD EPYC).", "Together these used 21 vCPU-minutes."]}}